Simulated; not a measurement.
{"formula": "CeIrIn5", "space_group": "P4/mmm", "property": "Mössbauer parameters", "of": {"nucleus": "193Ir"}, "method": {"name": "r²SCAN", "program": "dft", "known_error": "These runs use the DFT code's usual PAW data, as the ground state did."}, "notes": ["The hyperfine field rests on the calculated magnetic order, leaves out its orbital and dipolar parts, which can be as large, and isn't given as a value. It has hardly been tested at this nucleus, and may be several times off.", "Spin–orbit coupling is left out, which can move the gradients at and beside Ce, Ir and In. In our tests it moved some heavy elements' by next to nothing, and Bi's in Bi₂Se₃ by over half.", "The gradients are those of the magnetic state, whose order, uneven filling of the orbitals or slight distortion can give a site a gradient or an asymmetry that the structure's symmetry forbids.", "The remaining notes are on the crystal's structure and ground state.", "r²SCAN leaves the 4f electron of trivalent Ce at the Fermi level, which can make an insulator a metal. A partly filled 4f shell has several states in r²SCAN, and a calculation can end in one that is up to 0.1 eV per atom above the lowest.", "r²SCAN can give a metal moments that are too large, or that the real one lacks, and can choose the wrong order."], "caution": "Some of these results are doubtful; see the notes after them.", "values": {"sites": {"Ir": {"isomer_shift_mm_per_s": -0.75, "quadrupole_splitting_mm_per_s": 0.12, "contact_hyperfine_field_T": null}}}, "structure": {"cell": {"a": 4.698, "c": 7.506}, "sites": [["Ce", "1a", 0, 0, 0], ["Ir", "1b", 0, 0, 0.5], ["In", "1c", 0.5, 0.5, 0], ["In", "4i", 0, 0.5, 0.3042]], "relaxed_in": "r²SCAN", "starting_structure": "a calculated one from the Materials Project"}, "ground_state": {"method": "r²SCAN", "program": "dft", "energy_above_hull_meV_per_atom": 0, "magnetic_order": "antiferromagnetic"}, "notes_on_the_results": {"notes": ["The parameters are for atoms at rest. Velocities are for the γ ray of 73 keV. The splitting has the sign of eQVzz, for the ground level's tabulated quadrupole moment Q of +751 mb (Stone, IAEA, INDC(NDS)-0833, 2021).", "At Ir, a coarser mesh of k-points changes the quadrupole splitting by 0.05 mm/s.", "So its gradient, in 10²¹ V/m², isn't given as a value: Vzz = +0.78 along c and η = 0.", "At Ir the calculation gives a contact hyperfine field of zero.", "By Löwdin's projections in the DFT code, Ir's d orbitals hold 8.21 electrons, and dxy + dx²−y² − (dxz + dyz)/2 − dz² is −0.01, with z along the axis of Vzz. These counts move charge from anions to cations, so they compare only between sites with like neighbours, and to about 0.03 electron. A positive imbalance makes Vzz more positive, but uneven p orbitals, which aren't counted, often outweigh it.", "The isomer shift is against Ir metal, from the density at the nucleus by a straight line that is fitted to the measured shifts of 7 sites. So few sites make the known error itself unsure, and five of them are complex ions, which we calculated in salts of our own choice."]}, "run_times": {"this_property": ["r²SCAN single point with electric field gradients (14 atoms, 600 k-points, spin-polarised): 53 s on 16 vCPUs (Intel Xeon).", "r²SCAN single point with electric field gradients on a coarser k-mesh as a check (14 atoms, 256 k-points, spin-polarised): 2.7 min on 4 vCPUs (Intel Xeon).", "r²SCAN single point (14 atoms, 256 k-points, spin-polarised): 41 s on 16 vCPUs (AMD EPYC).", "Together these used 36 vCPU-minutes."]}}